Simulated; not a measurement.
{"material": "amorphous TiO₂ on Si₃Ge", "family": "amorphous insulators on silicon, germanium and other cubic channels", "design": {"channel": "Si3Ge", "host": "Ti", "guest": null, "share": 0.2, "nitrogen": 0}, "what": "one periodic stack of amorphous TiO₂ and Si₃Ge(001), with two interfaces", "formula": "Ti39Ge24O94Si64", "method": "A stack is periodic, with two abrupt interfaces on Si₃Ge(001), and has no native oxide, interlayer, hydrogen or fixed charge. The insulator has just enough extra anions to take the electrons of the faces' cut bonds. The channel is an unstrained, ordered cell of eight atoms, and not a random alloy. The insulator was melted and quenched between the faces by the learned potential PET-MAD, with every mass set to 25 u, under restraints that keep the channel whole, its back bonds free of anions, the anions apart and the film unpolarised. Then r²SCAN relaxed it for up to about eight steps at one k-point, with the channel's inner planes held, and lined up the two sides by the potentials at their atoms. The insulator's edges are medians over 6 cells of the glass alone, which PET-MAD quenched and r²SCAN relaxed. They are from PBE0 with 1/ε∞ of exact exchange, in one snapshot of PET-MAD's zero-point and 300 K vibrations. The channel's edges are HSE06's at r²SCAN's lattice, with the valence edge raised as spin–orbit coupling raises r²SCAN's. The code is our DFT code, but for the channel's lattice and spin–orbit shift and the glass's ε∞, which are VASP's.", "check_against_measurements": {"summary": "This method failed its check, against internal photoemission from one group on 12 channels and photoemission from seven groups on silicon. Between channels, a change in the insulator's conduction edge over the channel's valence edge was 0.68 eV off (root mean square), where 0.5 was allowed and predicting no change gives 0.70. A change of insulator was 0.69 eV off for electrons, against 0.64, and 0.87 for holes, against 0.92. Without silica, both were about twice as far off as predicting no change. Against internal photoemission, the conduction edges of insulators other than silica lay 0.5 eV too low on silicon, on average, and 0.5 eV too high on germanium. Barriers for holes were 0.7 eV too high on average, and Al₂O₃'s and HfO₂'s on silicon 0.9 to 2.3 eV too high. Nine of the alloy channels weren't compared, SiGe among them. The channel's gap, which the barrier for electrons subtracts, is unchecked, as are the density, the permittivity and the bonds.", "properties": {}}, "caveats": ["The potential feels no long-range field, and it sets where the ions near the interface end up, and so the interface's dipole. Melting eight pairs again in r²SCAN moved their mean barriers by up to 0.7 eV, and the standard errors leave that out.", "A stack has a gap if r²SCAN gives it over 0.3 eV at its one k-point. The others are averaged in, and the mean is unsound if they are the majority.", "By our own rule, a cell is partly crystallised if its cations' strongest Bragg peak is over half a perfect crystal's. Glassy ones have 0.15 to 0.4 of it, and some lie between.", "The hybrid's gaps of these glasses can miss those of real films by about 2 eV either way. Silica's is 9.9 eV against a measured 8.9 (Afanas'ev and Stesmans, 2000)."], "against_photoemission": "This very pair wasn't compared. In the check's TiO₂ on Si, the barrier for holes is 1.13 eV above one group's measured value. This design may miss by another amount.", "this_stack": {"electron_barrier_ev": null, "hole_barrier_ev": null, "r2scan_gap_at_one_k_point_ev": 0.235}, "mean_of_all_stacks": {"electron_barrier_ev": null, "hole_barrier_ev": null, "percent_with_a_gap": 40.0}, "partly_crystallised": false, "strongest_bragg_peak_of_the_cations": 0.246, "mean_atom_of_the_channel_faces": {"bonds_to_insulator_anions": 2.0, "bonds_to_insulator_cations": 0.062, "bonds_along_the_face": 0.0, "share_with_under_four_bonds": 0.062}, "largest_force_left_ev_angstrom": 0.059, "quench_ps": 14.7, "structure_from_learned_potential": {"lattice_angstrom": [[10.99, 0.0, 0.0], [0.0, 10.99, 0.0], [0.0, 0.0, 33.102]], "sites_fractional": [["Si", 0.9693, 0.9771, 0.4148], ["Si", 0.2787, 0.2756, 0.4144], ["Si", 0.9919, 0.4952, 0.4034], ["Si", 0.202, 0.6847, 0.4181], ["Si", 0.4606, 0.9984, 0.4254], ["Si", 0.8037, 0.2843, 0.4188], ["Si", 0.4823, 0.4841, 0.4224], ["Si", 0.7644, 0.7679, 0.413], ["Ge", 0.1292, 0.3662, 0.3708], ["Si", 0.3769, 0.1271, 0.3743], ["Ge", 0.123, 0.8616, 0.3796], ["Si", 0.3722, 0.6189, 0.3773], ["Ge", 0.6289, 0.3714, 0.3814], ["Si", 0.8783, 0.1286, 0.3733], ["Ge", 0.6129, 0.8875, 0.3802], ["Si", 0.8673, 0.6304, 0.3692], ["Si", 0.0009, 0.2449, 0.3306], ["Ge", 0.247, 0.9972, 0.3345], ["Si", 0.0001, 0.7519, 0.3314], ["Ge", 0.2537, 0.5005, 0.3311], ["Si", 0.5055, 0.2493, 0.3342], ["Ge", 0.7451, 0.0017, 0.3334], ["Si", 0.4962, 0.7514, 0.3357], ["Ge", 0.7419, 0.4961, 0.3323], ["Si", 0.1236, 0.1264, 0.2905], ["Si", 0.3764, 0.3736, 0.2905], ["Si", 0.1236, 0.6264, 0.2905], ["Si", 0.3764, 0.8736, 0.2905], ["Si", 0.6236, 0.1264, 0.2905], ["Si", 0.8764, 0.3736, 0.2905], ["Si", 0.6236, 0.6264, 0.2905], ["Si", 0.8764, 0.8736, 0.2905], ["Si", 0.9986, 0.0014, 0.2499], ["Si", 0.2514, 0.2486, 0.2499], ["Si", 0.9986, 0.5014, 0.2499], ["Si", 0.2514, 0.7486, 0.2499], ["Si", 0.4986, 0.0014, 0.2499], ["Si", 0.7514, 0.2486, 0.2499], ["Si", 0.4986, 0.5014, 0.2499], ["Si", 0.7514, 0.7486, 0.2499], ["Ge", 0.1236, 0.3736, 0.2084], ["Si", 0.3764, 0.1264, 0.2084], ["Ge", 0.1236, 0.8736, 0.2084], ["Si", 0.3764, 0.6264, 0.2084], ["Ge", 0.6236, 0.3736, 0.2084], ["Si", 0.8764, 0.1264, 0.2084], ["Ge", 0.6236, 0.8736, 0.2084], ["Si", 0.8764, 0.6264, 0.2084], ["Si", 0.9986, 0.2486, 0.166], ["Ge", 0.2514, 0.0014, 0.166], ["Si", 0.9986, 0.7486, 0.166], ["Ge", 0.2514, 0.5014, 0.166], ["Si", 0.4986, 0.2486, 0.166], ["Ge", 0.7514, 0.0014, 0.166], ["Si", 0.4986, 0.7486, 0.166], ["Ge", 0.7514, 0.5014, 0.166], ["Si", 0.1236, 0.1264, 0.1245], ["Si", 0.3764, 0.3736, 0.1245], ["Si", 0.1236, 0.6264, 0.1245], ["Si", 0.3764, 0.8736, 0.1245], ["Si", 0.6236, 0.1264, 0.1245], ["Si", 0.8764, 0.3736, 0.1245], ["Si", 0.6236, 0.6264, 0.1245], ["Si", 0.8764, 0.8736, 0.1245], ["Si", 0.9969, 0.0051, 0.0843], ["Si", 0.2497, 0.2501, 0.0834], ["Si", 0.0026, 0.4999, 0.0838], ["Si", 0.2495, 0.7468, 0.0846], ["Si", 0.4973, 0.0016, 0.0833], ["Si", 0.7495, 0.2493, 0.0832], ["Si", 0.5017, 0.5017, 0.0829], ["Si", 0.7519, 0.7414, 0.0834], ["Ge", 0.0942, 0.3465, 0.0416], ["Si", 0.3741, 0.1282, 0.0412], ["Ge", 0.1129, 0.8654, 0.0458], ["Si", 0.3754, 0.6287, 0.0421], ["Ge", 0.6203, 0.369, 0.0403], ["Si", 0.8798, 0.1331, 0.0416], ["Ge", 0.6122, 0.8584, 0.0446], ["Si", 0.881, 0.6206, 0.0411], ["Si", 0.9491, 0.2298, 0.9802], ["Ge", 0.254, 0.9772, 0.0053], ["Si", 0.9699, 0.775, 0.0004], ["Ge", 0.2601, 0.4635, 0.0153], ["Si", 0.4724, 0.2708, 0.9981], ["Ge", 0.7567, 0.9793, 0.0085], ["Si", 0.4689, 0.7712, 0.9969], ["Ge", 0.7757, 0.4706, 0.9992], ["Ti", 0.2707, 0.5539, 0.777], ["Ti", 0.8826, 0.1104, 0.4926], ["Ti", 0.8364, 0.629, 0.7538], ["O", 0.0021, 0.6855, 0.7589], ["O", 0.2504, 0.7768, 0.5395], ["O", 0.1464, 0.9048, 0.7383], ["O", 0.082, 0.6665, 0.6709], ["O", 0.0001, 0.793, 0.8354], ["O", 0.3198, 0.8207, 0.6679], ["O", 0.3703, 0.3752, 0.9883], ["O", 0.6098, 0.4138, 0.767], ["O", 0.0718, 0.2172, 0.6138], ["O", 0.8565, 0.6223, 0.6422], ["Ti", 0.7444, 0.967, 0.6583], ["Ti", 0.6879, 0.2633, 0.6555], ["Ti", 0.0791, 0.8038, 0.7893], ["Ti", 0.283, 0.694, 0.857], ["O", 0.0963, 0.9839, 0.5697], ["O", 0.0968, 0.4133, 0.6713], ["O", 0.4384, 0.6093, 0.7789], ["Ti", 0.6227, 0.2197, 0.7579], ["O", 0.1678, 0.7162, 0.8928], ["Ti", 0.7997, 0.5038, 0.6711], ["O", 0.6622, 0.4429, 0.6378], ["Ti", 0.5907, 0.0888, 0.9268], ["O", 0.3568, 0.4006, 0.7897], ["O", 0.4604, 0.215, 0.751], ["O", 0.5694, 0.5538, 0.5523], ["Ti", 0.5504, 0.5378, 0.7384], ["O", 0.6476, 0.6556, 0.8803], ["O", 0.2141, 0.1675, 0.7638], ["O", 0.9503, 0.9481, 0.7703], ["O", 0.5143, 0.7204, 0.9538], ["O", 0.7331, 0.2586, 0.8063], ["Ti", 0.9737, 0.9844, 0.8408], ["Ti", 0.599, 0.6463, 0.5061], ["Ti", 0.3093, 0.2909, 0.7466], ["O", 0.9941, 0.0503, 0.4569], ["O", 0.8696, 0.869, 0.4296], ["O", 0.3754, 0.3801, 0.4305], ["O", 0.1645, 0.13, 0.8867], ["Ti", 0.4851, 0.7892, 0.6699], ["O", 0.1706, 0.0001, 0.9605], ["O", 0.9274, 0.1369, 0.8492], ["O", 0.1306, 0.9692, 0.8147], ["O", 0.4331, 0.07, 0.9001], ["Ti", 0.0884, 0.5327, 0.7082], ["O", 0.3452, 0.3132, 0.8724], ["O", 0.7576, 0.776, 0.7587], ["O", 0.2358, 0.5401, 0.8313], ["O", 0.5114, 0.732, 0.7216], ["Ti", 0.9614, 0.7573, 0.6368], ["Ti", 0.9999, 0.9877, 0.7139], ["O", 0.25, 0.9672, 0.4947], ["O", 0.2494, 0.1797, 0.5405], ["O", 0.8995, 0.3994, 0.4274], ["O", 0.3937, 0.8741, 0.438], ["O", 0.9015, 0.6565, 0.8968], ["O", 0.7864, 0.4297, 0.8692], ["O", 0.0385, 0.7424, 0.5912], ["O", 0.3901, 0.8203, 0.8679], ["O", 0.5906, 0.0852, 0.8333], ["Ti", 0.016, 0.2724, 0.6607], ["O", 0.7465, 0.1196, 0.6371], ["O", 0.6902, 0.2607, 0.7092], ["O", 0.9077, 0.116, 0.9511], ["O", 0.1788, 0.4392, 0.7471], ["O", 0.2479, 0.7012, 0.4638], ["O", 0.2277, 0.6529, 0.7275], ["Ti", 0.0688, 0.0888, 0.9306], ["Ti", 0.1005, 0.8293, 0.5485], ["O", 0.4063, 0.5961, 0.8789], ["O", 0.9729, 0.1796, 0.5321], ["O", 0.8605, 0.3408, 0.6565], ["Ti", 0.3338, 0.8135, 0.491], ["O", 0.5546, 0.4273, 0.844], ["O", 0.4066, 0.4522, 0.6172], ["O", 0.7042, 0.5753, 0.7134], ["O", 0.0442, 0.8843, 0.6715], ["O", 0.7962, 0.9781, 0.5071], ["O", 0.7296, 0.5377, 0.9537], ["O", 0.8608, 0.8679, 0.9897], ["O", 0.8337, 0.8658, 0.6289], ["O", 0.2253, 0.2053, 0.4537], ["O", 0.8753, 0.3569, 0.9786], ["O", 0.5313, 0.2175, 0.9575], ["O", 0.7334, 0.7273, 0.5317], ["Ti", 0.3052, 0.1162, 0.4921], ["O", 0.6746, 0.0608, 0.7581], ["O", 0.9959, 0.942, 0.896], ["Ti", 0.4372, 0.7881, 0.7704], ["O", 0.035, 0.7438, 0.9583], ["O", 0.9838, 0.7971, 0.5098], ["Ti", 0.5002, 0.9607, 0.8486], ["Ti", 0.1029, 0.1448, 0.5645], ["O", 0.456, 0.4605, 0.7031], ["Ti", 0.7787, 0.9351, 0.769], ["O", 0.7272, 0.718, 0.458], ["Ti", 0.3933, 0.4451, 0.8461], ["Ti", 0.8238, 0.8144, 0.4982], ["Ti", 0.7039, 0.421, 0.8213], ["Ti", 0.2543, 0.0176, 0.7805], ["O", 0.7895, 0.5498, 0.7966], ["O", 0.3695, 0.8756, 0.9874], ["O", 0.017, 0.1432, 0.6976], ["O", 0.7089, 0.1557, 0.8966], ["Ti", 0.0165, 0.7693, 0.9031], ["O", 0.8307, 0.9631, 0.707], ["O", 0.4575, 0.0882, 0.4657], ["O", 0.0878, 0.2342, 0.9621], ["O", 0.7884, 0.2156, 0.4621], ["O", 0.54, 0.5415, 0.463], ["O", 0.5233, 0.2427, 0.6486], ["O", 0.3513, 0.0547, 0.8262], ["Ti", 0.5456, 0.5346, 0.606], ["Ti", 0.3174, 0.1503, 0.8719], ["O", 0.5894, 0.901, 0.8926], ["O", 0.4866, 0.7601, 0.507], ["Ti", 0.7685, 0.5628, 0.9012], ["O", 0.2924, 0.2802, 0.6907], ["O", 0.7991, 0.9663, 0.8266], ["Ti", 0.754, 0.1305, 0.8449], ["O", 0.5401, 0.8492, 0.8056], ["O", 0.6617, 0.0091, 0.9666], ["O", 0.0889, 0.5876, 0.426], ["O", 0.5881, 0.915, 0.6637], ["O", 0.5284, 0.6774, 0.6327], ["Ti", 0.4113, 0.3533, 0.6621], ["O", 0.9201, 0.5133, 0.7153], ["Ti", 0.1838, 0.7871, 0.6953], ["O", 0.2509, 0.7469, 0.7996], ["O", 0.3699, 0.9283, 0.7533], ["Ti", 0.5212, 0.7409, 0.8987]]}, "structure_after_r2scan": {"lattice_angstrom": [[10.99, 0.0, 0.0], [0.0, 10.99, 0.0], [0.0, 0.0, 33.102]], "sites_fractional": [["Si", 0.9696, 0.982, 0.4129], ["Si", 0.2793, 0.2795, 0.412], ["Si", 0.9911, 0.4993, 0.4029], ["Si", 0.2021, 0.686, 0.4165], ["Si", 0.4596, 0.0003, 0.4221], ["Si", 0.8032, 0.2875, 0.4168], ["Si", 0.4808, 0.4865, 0.4201], ["Si", 0.7669, 0.7717, 0.411], ["Ge", 0.1275, 0.3702, 0.3706], ["Si", 0.3774, 0.1315, 0.3727], ["Ge", 0.1234, 0.8641, 0.38], ["Si", 0.3708, 0.6207, 0.3764], ["Ge", 0.6283, 0.3739, 0.3809], ["Si", 0.8784, 0.1322, 0.3723], ["Ge", 0.6125, 0.8875, 0.3797], ["Si", 0.8681, 0.6332, 0.3683], ["Si", 0.0024, 0.2468, 0.3299], ["Ge", 0.2474, 0.9979, 0.334], ["Si", 0.0016, 0.7537, 0.331], ["Ge", 0.2543, 0.5014, 0.3302], ["Si", 0.5071, 0.2513, 0.333], ["Ge", 0.746, 0.0029, 0.333], ["Si", 0.4957, 0.7515, 0.3349], ["Ge", 0.7433, 0.4973, 0.3317], ["Si", 0.1236, 0.1264, 0.2905], ["Si", 0.3764, 0.3736, 0.2905], ["Si", 0.1236, 0.6264, 0.2905], ["Si", 0.3764, 0.8736, 0.2905], ["Si", 0.6236, 0.1264, 0.2905], ["Si", 0.8764, 0.3736, 0.2905], ["Si", 0.6236, 0.6264, 0.2905], ["Si", 0.8764, 0.8736, 0.2905], ["Si", 0.9986, 0.0014, 0.2499], ["Si", 0.2514, 0.2486, 0.2499], ["Si", 0.9986, 0.5014, 0.2499], ["Si", 0.2514, 0.7486, 0.2499], ["Si", 0.4986, 0.0014, 0.2499], ["Si", 0.7514, 0.2486, 0.2499], ["Si", 0.4986, 0.5014, 0.2499], ["Si", 0.7514, 0.7486, 0.2499], ["Ge", 0.1236, 0.3736, 0.2084], ["Si", 0.3764, 0.1264, 0.2084], ["Ge", 0.1236, 0.8736, 0.2084], ["Si", 0.3764, 0.6264, 0.2084], ["Ge", 0.6236, 0.3736, 0.2084], ["Si", 0.8764, 0.1264, 0.2084], ["Ge", 0.6236, 0.8736, 0.2084], ["Si", 0.8764, 0.6264, 0.2084], ["Si", 0.9986, 0.2486, 0.166], ["Ge", 0.2514, 0.0014, 0.166], ["Si", 0.9986, 0.7486, 0.166], ["Ge", 0.2514, 0.5014, 0.166], ["Si", 0.4986, 0.2486, 0.166], ["Ge", 0.7514, 0.0014, 0.166], ["Si", 0.4986, 0.7486, 0.166], ["Ge", 0.7514, 0.5014, 0.166], ["Si", 0.1236, 0.1264, 0.1245], ["Si", 0.3764, 0.3736, 0.1245], ["Si", 0.1236, 0.6264, 0.1245], ["Si", 0.3764, 0.8736, 0.1245], ["Si", 0.6236, 0.1264, 0.1245], ["Si", 0.8764, 0.3736, 0.1245], ["Si", 0.6236, 0.6264, 0.1245], ["Si", 0.8764, 0.8736, 0.1245], ["Si", 0.9977, 0.0055, 0.0845], ["Si", 0.2521, 0.2489, 0.0837], ["Si", 0.0042, 0.4987, 0.0843], ["Si", 0.2519, 0.7452, 0.0848], ["Si", 0.4999, 0.999, 0.0832], ["Si", 0.7509, 0.2483, 0.0827], ["Si", 0.5032, 0.5007, 0.0825], ["Si", 0.7513, 0.7413, 0.0832], ["Ge", 0.096, 0.3453, 0.042], ["Si", 0.3759, 0.1265, 0.0418], ["Ge", 0.1171, 0.8682, 0.0468], ["Si", 0.3764, 0.627, 0.041], ["Ge", 0.6224, 0.3688, 0.0393], ["Si", 0.8801, 0.1304, 0.0406], ["Ge", 0.6153, 0.8587, 0.0424], ["Si", 0.8815, 0.6184, 0.0415], ["Si", 0.9481, 0.2293, 0.9809], ["Ge", 0.255, 0.9798, 0.0053], ["Si", 0.9772, 0.7718, 0.0036], ["Ge", 0.2662, 0.4546, 0.0168], ["Si", 0.4756, 0.2649, 0.9986], ["Ge", 0.7645, 0.9737, 0.0062], ["Si", 0.4669, 0.7725, 0.9971], ["Ge", 0.7779, 0.4719, 0.9983], ["Ti", 0.2804, 0.5778, 0.771], ["Ti", 0.885, 0.1187, 0.4904], ["Ti", 0.85, 0.6486, 0.7474], ["O", 0.0194, 0.7012, 0.7496], ["O", 0.2665, 0.7842, 0.5371], ["O", 0.1604, 0.9318, 0.7305], ["O", 0.1006, 0.6923, 0.6642], ["O", 0.995, 0.8173, 0.823], ["O", 0.3389, 0.8476, 0.6613], ["O", 0.373, 0.3682, 0.9874], ["O", 0.6237, 0.4352, 0.7613], ["O", 0.0887, 0.2451, 0.6084], ["O", 0.8744, 0.6454, 0.6354], ["Ti", 0.7601, 0.9874, 0.6489], ["Ti", 0.707, 0.2845, 0.6499], ["Ti", 0.0837, 0.8294, 0.7804], ["Ti", 0.2807, 0.7157, 0.8531], ["O", 0.1049, 0.0023, 0.5671], ["O", 0.1109, 0.4421, 0.6659], ["O", 0.4466, 0.6267, 0.7717], ["Ti", 0.6399, 0.2446, 0.7522], ["O", 0.1556, 0.722, 0.8866], ["Ti", 0.8148, 0.5281, 0.6639], ["O", 0.6766, 0.4639, 0.6321], ["Ti", 0.5987, 0.0873, 0.9248], ["O", 0.3653, 0.4201, 0.7845], ["O", 0.4771, 0.2388, 0.7444], ["O", 0.582, 0.5645, 0.5477], ["Ti", 0.5657, 0.5609, 0.7327], ["O", 0.6452, 0.6741, 0.8808], ["O", 0.2284, 0.191, 0.7585], ["O", 0.9634, 0.9675, 0.759], ["O", 0.5118, 0.7269, 0.9524], ["O", 0.7347, 0.2775, 0.8044], ["Ti", 0.9849, 0.9947, 0.8404], ["Ti", 0.6106, 0.6563, 0.4999], ["Ti", 0.3257, 0.3126, 0.741], ["O", 0.9949, 0.056, 0.4551], ["O", 0.8684, 0.8754, 0.4283], ["O", 0.3745, 0.3827, 0.4301], ["O", 0.171, 0.1456, 0.8853], ["Ti", 0.5022, 0.8101, 0.6647], ["O", 0.1748, 0.0026, 0.959], ["O", 0.9306, 0.1471, 0.848], ["O", 0.1337, 0.992, 0.8091], ["O", 0.4389, 0.0905, 0.8948], ["Ti", 0.1001, 0.5635, 0.7024], ["O", 0.3514, 0.3345, 0.8667], ["O", 0.772, 0.7965, 0.7527], ["O", 0.2453, 0.5614, 0.8251], ["O", 0.525, 0.7556, 0.7168], ["Ti", 0.9803, 0.7819, 0.6281], ["Ti", 0.0134, 0.0119, 0.7045], ["O", 0.2341, 0.962, 0.4931], ["O", 0.256, 0.1858, 0.5352], ["O", 0.898, 0.4028, 0.4264], ["O", 0.3835, 0.8793, 0.4339], ["O", 0.8977, 0.6895, 0.8988], ["O", 0.7927, 0.4602, 0.865], ["O", 0.0571, 0.7661, 0.5835], ["O", 0.3805, 0.8413, 0.869], ["O", 0.6001, 0.0835, 0.8276], ["Ti", 0.0328, 0.3003, 0.6548], ["O", 0.7648, 0.143, 0.6298], ["O", 0.7116, 0.2843, 0.704], ["O", 0.9151, 0.1201, 0.9481], ["O", 0.1923, 0.4674, 0.7402], ["O", 0.2556, 0.697, 0.4622], ["O", 0.2466, 0.6843, 0.7217], ["Ti", 0.0778, 0.1016, 0.9306], ["Ti", 0.1218, 0.8558, 0.5394], ["O", 0.4055, 0.6173, 0.8746], ["O", 0.9783, 0.1935, 0.5283], ["O", 0.876, 0.3655, 0.6498], ["Ti", 0.3404, 0.8145, 0.4865], ["O", 0.5614, 0.4583, 0.8376], ["O", 0.4213, 0.4682, 0.6118], ["O", 0.7182, 0.5978, 0.707], ["O", 0.0626, 0.9097, 0.6628], ["O", 0.8015, 0.9851, 0.5061], ["O", 0.7352, 0.5415, 0.9517], ["O", 0.8739, 0.8653, 0.9868], ["O", 0.8509, 0.8886, 0.6193], ["O", 0.2222, 0.2034, 0.45], ["O", 0.8746, 0.3565, 0.9768], ["O", 0.535, 0.2073, 0.9583], ["O", 0.7453, 0.7353, 0.5285], ["Ti", 0.2989, 0.1116, 0.4878], ["O", 0.6929, 0.0858, 0.7526], ["O", 0.0095, 0.9475, 0.8941], ["Ti", 0.4381, 0.8074, 0.7649], ["O", 0.0544, 0.7354, 0.9632], ["O", 0.9977, 0.8118, 0.5047], ["Ti", 0.4969, 0.9763, 0.8466], ["Ti", 0.1095, 0.1619, 0.5601], ["O", 0.4754, 0.4824, 0.6969], ["Ti", 0.7952, 0.9567, 0.762], ["O", 0.7334, 0.7202, 0.4563], ["Ti", 0.3986, 0.4672, 0.8406], ["Ti", 0.8347, 0.8239, 0.4956], ["Ti", 0.7133, 0.4439, 0.8174], ["Ti", 0.2617, 0.0405, 0.7757], ["O", 0.8046, 0.5664, 0.7899], ["O", 0.3701, 0.8786, 0.9866], ["O", 0.0324, 0.1695, 0.6909], ["O", 0.7094, 0.1616, 0.8922], ["Ti", 0.0239, 0.7821, 0.9114], ["O", 0.8436, 0.9859, 0.6973], ["O", 0.4525, 0.0823, 0.4648], ["O", 0.0902, 0.2383, 0.9639], ["O", 0.7862, 0.2197, 0.4606], ["O", 0.5431, 0.5478, 0.4598], ["O", 0.5422, 0.2612, 0.6448], ["O", 0.3541, 0.0756, 0.8226], ["Ti", 0.5591, 0.5529, 0.6005], ["Ti", 0.3212, 0.171, 0.8687], ["O", 0.5839, 0.9166, 0.8918], ["O", 0.4989, 0.7705, 0.5007], ["Ti", 0.7697, 0.5848, 0.9008], ["O", 0.3067, 0.3055, 0.6854], ["O", 0.8142, 0.9822, 0.819], ["Ti", 0.7591, 0.1417, 0.8408], ["O", 0.5275, 0.8533, 0.8055], ["O", 0.6803, 0.0062, 0.9616], ["O", 0.0878, 0.5912, 0.426], ["O", 0.6046, 0.9355, 0.6569], ["O", 0.5438, 0.6953, 0.6285], ["Ti", 0.4295, 0.3727, 0.6566], ["O", 0.9318, 0.5345, 0.7086], ["Ti", 0.2016, 0.8142, 0.688], ["O", 0.2589, 0.77, 0.7949], ["O", 0.3805, 0.9541, 0.7494], ["Ti", 0.5144, 0.7549, 0.8983]]}, "definitions": "The barrier for holes is the channel's valence edge less the insulator's, and that for electrons is the insulator's conduction edge less the channel's. By our own rule, the glass's valence edge passes over one filled level for every 20 anions, which in oxides usually puts it 0.2 to 0.7 eV under the highest, and with nitrogen can put it further. Its conduction edge passes over up to as many empty levels that are spread over fewer than ten atoms.", "notes_on_the_results": {"why_null": "Most of this design's stacks have no gap, so charge can cross their interfaces and pin the line-up. The mean barriers are left null, as are those of each stack with no gap."}, "run_times": ["r²SCAN and HSE06 on the channel's crystal in our DFT code (8 atoms): 120 s on 16 vCPUs (Intel Xeon).", "melt, quench and vibrations of the glass with PET-MAD, 6 runs (105 atoms): 1,273 to 3,228 s each on 4 vCPUs (AMD EPYC, Intel Xeon).", "r²SCAN relaxation of the glass in our DFT code, 6 runs (105 atoms): 143 to 1,404 s each on 16 vCPUs (AMD EPYC, Intel Xeon).", "levels of the glass in our DFT code, once with HSE06 and twice with dielectric-dependent PBE0, 6 runs (105 atoms): 282 to 732 s each on 16 vCPUs (AMD EPYC).", "melt and quench of the insulator on the channel with PET-MAD, 10 runs (221 atoms): 599 to 1,635 s each on 16 vCPUs (AMD EPYC, Intel Xeon).", "r²SCAN relaxation of the stack in our DFT code, 10 runs (221 atoms): 167 to 1,242 s each on 16 vCPUs (AMD EPYC, Intel Xeon)."]}